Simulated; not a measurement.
{"formula": "C13H14BrNO3S", "space_group": "P-1", "property": "relaxed structure and formation energy", "method": {"name": "r²SCAN+rVV10", "program": "dft", "known_error": "On molecular and organic crystals with hydrogen in our tests, none with a Hubbard U, it put 14 formation energies 0.1 eV per atom below their measured enthalpies, and made volumes 5% too small, on average. Its competing phases and elements may have used any of our builds. Put on one zero, their energies agreed within 0.13 meV per atom in nine of ten, but about one magnetic run in fifty ended in another state."}, "notes": ["The hull is built from a list of measured and predicted phases of these elements, in the same method. Most of those were relaxed by a learned potential and then loosely by DFT, which in a few left the potential's cell as it was.", "The formation energy leaves out zero-point energy, which matters with so much hydrogen, and in our tests those of compounds rich in N–H bonds lay 0.06 to 0.19 eV per atom below their measured enthalpies.", "The cohesive energy is relative to free atoms, and not to free molecules.", "An organic compound can lie far above the hull and still keep, since its bonds change only over high barriers.", "The groups are judged by their atoms' distances, and leave out bonds to metals.", "A label such as C1 counts that element's sites, in the structure's order.", "The formation energy is relative to graphite, H₂ molecules, O₂ molecules, N₂ molecules, orthorhombic S₈ and solid Br₂.", "Our list of phases has no other structure of this formula, so none was compared.", "In a crystal of molecules, the gap in r²SCAN+rVV10 was typically 35 to 45% narrower than by G₀W₀ in our tests."], "structure": {"cell": {"a": 5.662, "b": 7.377, "c": 15.791, "alpha": 94.04, "beta": 96.93, "gamma": 93.98}, "sites": [["C", "2i", 0.0517, 0.2158, 0.278], ["C", "2i", 0.0889, 0.8024, 0.8981], ["C", "2i", 0.1414, 0.2657, 0.1363], ["C", "2i", 0.179, 0.8525, 0.7548], ["C", "2i", 0.167, 0.8062, 0.9923], ["C", "2i", 0.2126, 0.2748, 0.2239], ["C", "2i", 0.2466, 0.8617, 0.8426], ["C", "2i", 0.2652, 0.7928, 0.3009], ["C", "2i", 0.3112, 0.3794, 0.6967], ["C", "2i", 0.3674, 0.7665, 0.2258], ["C", "2i", 0.3761, 0.7351, 0.3763], ["C", "2i", 0.4139, 0.3513, 0.6217], ["C", "2i", 0.4218, 0.3191, 0.7717], ["H", "2i", 0.0307, 0.8548, 0.0297], ["H", "2i", 0.1, 0.8584, 0.3004], ["H", "2i", 0.1551, 0.6457, 0.4611], ["H", "2i", 0.1621, 0.8729, 0.4526], ["H", "2i", 0.1501, 0.4504, 0.6962], ["H", "2i", 0.2672, 0.3127, 0.0942], ["H", "2i", 0.2024, 0.6693, 1.0109], ["H", "2i", 0.3025, 0.899, 0.712], ["H", "2i", 0.3318, 0.893, 1.0111], ["H", "2i", 0.2817, 0.8111, 0.1667], ["H", "2i", 0.3301, 0.3992, 0.5629], ["H", "2i", 0.392, 0.3257, 0.2504], ["H", "2i", 0.3902, 0.7782, 0.5083], ["H", "2i", 0.4258, 0.9161, 0.8684], ["O", "2i", 0.0083, 0.0685, 0.4195], ["O", "2i", 0.0597, 0.3977, 0.4259], ["O", "2i", 0.3966, 0.2182, 0.402], ["N", "2i", 0.2639, 0.7609, 0.4541], ["S", "2i", 0.1369, 0.2261, 0.3899], ["Br", "2i", 0.2838, 0.3593, 0.8746]], "relaxed_in": "r²SCAN+rVV10", "before_relaxation": {"source": "a measured one from the Crystallography Open Database", "space_group": "P-1", "cell": {"a": 5.791, "b": 7.6, "c": 15.907, "alpha": 94.72, "beta": 96.52, "gamma": 92.73}, "sites": [["C", "2i", 0.0615, 0.2155, 0.2824], ["C", "2i", 0.0889, 0.8014, 0.8905], ["C", "2i", 0.1327, 0.2652, 0.141], ["C", "2i", 0.1611, 0.8518, 0.7478], ["C", "2i", 0.1741, 0.8053, 0.984], ["C", "2i", 0.2087, 0.274, 0.2271], ["C", "2i", 0.2329, 0.8603, 0.8341], ["C", "2i", 0.2647, 0.7898, 0.3035], ["C", "2i", 0.3209, 0.3792, 0.6976], ["C", "2i", 0.3643, 0.7648, 0.2289], ["C", "2i", 0.3741, 0.7319, 0.3769], ["C", "2i", 0.4203, 0.3529, 0.623], ["C", "2i", 0.4302, 0.3193, 0.7708], ["H", "2i", 0.0464, 0.8251, 0.0166], ["H", "2i", 0.1251, 0.8452, 0.3042], ["H", "2i", 0.1736, 0.6603, 0.4599], ["H", "2i", 0.1796, 0.8501, 0.4536], ["H", "2i", 0.1826, 0.4363, 0.6986], ["H", "2i", 0.2326, 0.3048, 0.1038], ["H", "2i", 0.2377, 0.6944, 0.9958], ["H", "2i", 0.2613, 0.8909, 0.7106], ["H", "2i", 0.2922, 0.8991, 0.9992], ["H", "2i", 0.2934, 0.8042, 0.1791], ["H", "2i", 0.3492, 0.392, 0.5731], ["H", "2i", 0.3584, 0.3193, 0.2475], ["H", "2i", 0.3744, 0.7713, 0.4994], ["H", "2i", 0.382, 0.9068, 0.8546], ["O", "2i", 0.0384, 0.0813, 0.4251], ["O", "2i", 0.071, 0.3969, 0.4275], ["O", "2i", 0.4035, 0.2267, 0.402], ["N", "2i", 0.2648, 0.7557, 0.4551], ["S", "2i", 0.1518, 0.2314, 0.3928], ["Br", "2i", 0.2955, 0.3575, 0.8733]]}}, "values": {"formation_energy_eV_per_atom": -0.237, "energy_above_hull_meV_per_atom": 202, "cohesive_energy_eV_per_atom": 4.81, "band_gap_eV": 4.15, "gap_is_direct": true, "least_direct_gap_eV": 4.15, "density_g_per_cm3": 1.76, "volume_Å3_per_atom": 9.87, "magnetic_order": "none", "covalent_groups_of_non_metals_per_formula_unit": {"C7H7O3S": 1, "C6H7BrN": 1}, "dimensions_of_bonding": 0, "is_polar": false, "nearest_neighbours_Å": {"H–N": 1.03, "C–H": 1.08, "C–C": 1.39, "O–S": 1.46, "C–Br": 1.9}, "neighbours": {"C1": "2 C at 1.39 Å (121° apart) and 1 S at 1.77 Å", "C2": "3 C (2 at 1.40 and 1 at 1.50 Å)", "C3, C4, C6, C7, C8, C9, C10 and C12": "1 H at 1.08 to 1.09 Å and 2 C at 1.39 to 1.40 Å (C–C–C 119 to 121°)", "C5": "3 H (2 at 1.09 and 1 at 1.10 Å) and 1 C at 1.50 Å", "C11": "2 C at 1.39 Å and 1 N at 1.46 Å", "C13": "2 C at 1.39 Å (122° apart) and 1 Br at 1.90 Å", "H1, H2, H5, H6, H7, H8, H9, H10, H11, H12 and H14": "1 C at 1.08 to 1.10 Å", "H3 and H4": "1 N at 1.03 to 1.04 Å, facing 1 O at 1.81 to 1.90 Å (N–H···O 148 to 164°)", "H13": "1 N at 1.04 Å, facing 1 O at 1.74 Å (N–H···O 174°)", "O1, O2 and O3": "1 S at 1.46 to 1.47 Å", "N": "3 H (1 at 1.03 and 2 at 1.04 Å) and 1 C at 1.46 Å", "S": "3 O (1 at 1.46 and 2 at 1.47 Å) and 1 C at 1.77 Å", "Br": "1 C at 1.90 Å"}, "lowest_mixture_of_other_formulas": [{"formula": "C", "share_of_atoms": 0.364}, {"formula": "H2O", "space_group": "R-3", "share_of_atoms": 0.273, "formation_energy_eV_per_atom": -1.067, "structure_is_from": "the Materials Project"}, {"formula": "NH4Br", "space_group": "P-43m", "share_of_atoms": 0.182, "formation_energy_eV_per_atom": -0.6, "structure_is_from": "the Materials Project"}, {"formula": "CH4", "space_group": "I-43m", "share_of_atoms": 0.151, "formation_energy_eV_per_atom": -0.258, "structure_is_from": "the Materials Project"}, {"formula": "S", "share_of_atoms": 0.03}], "energy_above_that_mixture_meV_per_atom": 202}, "measured": ["Measured at 295 K: a = 5.791 Å, b = 7.600 Å, c = 15.907 Å, α = 94.72°, β = 96.52° and γ = 92.73° (Sivakumar et al., Acta Crystallographica E, 2015; COD 2240432). The relaxed volume is 5.9% smaller. In the measured cell, the relaxed fractional coordinates put every atom but H within 0.21 Å of its measured place, and every H within 0.39 Å. A measured place of H is often rough, above all where it was found with X-rays, which hardly see H and put it too near the atom that it is bonded to."], "notes_on_the_results": {"notes": ["DFT reaches this structure both by itself and after a learned potential has taken the relaxation's first steps. No distortion of lower symmetry was looked for, except any that an order of spins or orbitals brings, so the crystal may be unstable against one.", "Its volume ends 6% smaller than in the measured structure from which it began. The calculation leaves out thermal and zero-point expansion.", "The strongest bonds, judged by their lengths, form separate C₇H₇O₃S and C₆H₇NBr groups, and the shortest contact between those is H–O at 1.74 Å. Between atoms other than H it is O–N at 2.78 Å.", "No moments survive from a start with parallel spins.", "The band gap is direct, at the zone-boundary point k = (0.5, 0, −0.5). The conduction bands are as low at the zone-boundary point k = (0.5, 0, 0), to within 0.01 eV. Here k is in the reciprocal axes of the conventional cell."]}, "run_times": {"relaxation_and_ground_state": ["The learned potential PET-MAD, first guess at the structure, which DFT may not use (66 atoms): 77 s on 4 vCPUs (AMD EPYC).", "r²SCAN+rVV10 single point, 2 runs (66 atoms, 18 k-points, spin-polarised): 13 to 18 s each on 16 vCPUs (AMD EPYC).", "r²SCAN+rVV10 relaxation, 5 runs (66 atoms): from 10 s (16 k-points, 2 steps) to 34 s (18 k-points, 14 steps) on 16 vCPUs, summing to 2.0 min.", "r²SCAN+rVV10 single point with band energies, 2 runs (66 atoms, 16 k-points): 15 s (bands at 21 k-points) and 31 s (bands at 71 k-points) on 16 vCPUs.", "Together these used 58 vCPU-minutes."]}}